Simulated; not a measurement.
{"formula": "Mg2AgAu", "space_group": "P4/mmm", "property": "orbital make-up of the electronic states", "method": {"name": "r²SCAN, with Löwdin's projections of the states", "program": "our DFT code", "known_error": "In our tests on 61 crystals, our DFT code and VASP agreed within 0.05 eV on a centre and 1 point on a share nine times in ten, but another choice of orbitals often changes a share by 10 to 60% of itself, and typically moves a centre by 0.1 eV, or by 0.3 for an early metal's d and 0.7 for a metal's p."}, "notes": ["Our DFT code projects the states on free atoms' orbitals, made orthogonal by Löwdin's method, and our own script averages over energy, so counts and shares are approximate.", "A shell's centre is the mean energy of the middle 80% of its filled states, over all its element's atoms, and its marks are the means around their 10% and 90% points. Its count includes its share of the bonds, so a formally empty shell has one too.", "Energies are from the Fermi level, and states are counted down to −12 eV. A shell may have gaps between its marks, so its centre is a mean and needn't be a level. Weight in a distant band can pull a mark far out, and the centre too.", "Densities of states are of both spins, and are converged to about 5%, except beside narrow peaks and in dips. Those at the Fermi level are averaged over about 0.1 eV, so beside a steep edge they take in its tail.", "These states are calculated without spin–orbit coupling, which would split Au 5d."], "caution": "Some of these results are doubtful; see the notes after them.", "values": {"filled_shells": {"Ag 4d": {"electrons_per_atom": 9.9, "centre_eV": -5.35, "lower_mark_eV": -6.0, "upper_mark_eV": -4.5}, "Au 5d": {"electrons_per_atom": 9.8, "centre_eV": -5.09, "lower_mark_eV": -6.1, "upper_mark_eV": -4.0}}, "states_at_the_fermi_level_per_eV_per_atom": 0.28, "mean_states_per_eV_per_atom_in_ranges_from_the_fermi_level": {"−1.5 to 0 eV": 0.29, "−0.3 to 0 eV": 0.29, "0 to 0.3 eV": 0.26, "0 to 1.5 eV": 0.25}, "shares_at_the_fermi_level_percent": {"Au 5d": 4, "Ag 4d": 2, "the rest": 94}, "states_at_the_fermi_level_per_eV_per_atom_of_its_element": {"Ag 4d": 0.026, "Au 5d": 0.043}}, "structure": {"cell": {"a": 3.312, "c": 6.477}, "sites": [["Mg", "2g", 0, 0, 0.2571], ["Ag", "1c", 0.5, 0.5, 0], ["Au", "1d", 0.5, 0.5, 0.5]], "relaxed_in": "r²SCAN", "starting_structure": "a calculated one from the Open Quantum Materials Database"}, "ground_state": {"method": "r²SCAN", "program": "our DFT code", "energy_above_hull_meV_per_atom": 17, "magnetic_order": "none"}, "notes_on_the_results": {"notes": ["Within 1.5 eV of the Fermi level the density of states, per eV and atom and averaged over about 0.1 eV, is highest (0.30) at −1.10 eV. Within 1.5 eV of the Fermi level it is lowest (0.24) at the upper end of that range.", "The rest of the states lies in shells that aren't named, such as most elements' outer s, or in no orbital, as between the atoms. At the Fermi level it is so large that the named shells are a poor description. Most metals' empty p shells aren't projected on, so their neighbours' counts and shares take in part of that weight.", "The remaining notes are on the crystal's structure and ground state.", "The crystal lies 17 meV per atom above another structure of this formula, one from the Materials Project in space group Fm-3m."]}, "run_times": {"this_property": ["Our DFT code, r²SCAN single point with density of states (4 atoms, 726 k-points, 4,000-point k-mesh for the density of states): 31 s on 4 vCPUs (Intel Xeon)."]}}